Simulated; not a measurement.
{"formula": "Sb2S", "space_group": "P-3m1", "property": "surface energy and work function", "of": {"face": "(0 0 0 1)", "terminations": ["Sb, with Sb at 1.60 Å and Sb at 4.20 Å beneath it as cut", "S, with Sb at 1.34 Å beneath it as cut"]}, "method": {"name": "r²SCAN+rVV10 on a slab", "program": "dft", "known_error": "In our r²SCAN tests, work functions were 0.2 eV too low on average and up to 0.7 (37 faces of 16 crystals), and five elements' mean surface energies within 21% of measurement; compounds' are untested."}, "notes": ["The surface stress is rough: in our test on one face of a metal, it went from 0.8 to 1.9 N/m with the mesh and the thickness.", "Layers, chains or molecules can stay where the learned potential left them, with forces under the limit, so the outer atoms' moves are unsure.", "The cut breaks no bond between nearest neighbours.", "The slab's two sides differ, so its energy and stress are their means, and any pair of numbers is in the order of the terminations.", "The slab is bare and stoichiometric. A learned potential (PET-OMat) chose its cut and starting positions, from which r²SCAN+rVV10 relaxed it, with its middle held. A reconstruction may have been missed, and no other thickness was tried.", "The values leave out spin–orbit coupling."], "caution": "Some of these results are doubtful; see the notes after them.", "structure": {"cell": {"a": 4.096, "c": 16.978}, "sites": [["Sb", "2c", 0, 0, 0.3291], ["Sb", "2d", "1/3", "2/3", 0.0988], ["Sb", "2d", "1/3", "2/3", 0.4234], ["S", "1a", 0, 0, 0], ["S", "2d", "1/3", "2/3", 0.8224]], "relaxed_in": "r²SCAN+rVV10", "starting_structure": "a calculated one from the Alexandria database", "slab": {"atoms": 9, "thickness_A": 17.0, "surface_cell": {"a": 4.1, "b": 4.1, "gamma": 120.0}}}, "values": {"mean_surface_energy_J_per_m2": 0.21, "cleavage_energy_meV_per_A2": 25.7, "work_function_eV": null, "mean_tensile_surface_stress_averaged_over_directions_N_per_m": 0.6, "outer_atoms_move_out_from_slab_middle_A": [{"Sb": 0.01}, {"S": -0.01}]}, "ground_state": {"method": "r²SCAN+rVV10", "program": "dft", "energy_above_hull_meV_per_atom": 66, "magnetic_order": "none"}, "notes_on_the_results": {"notes": ["The crystal has next to no gap, but the slab has one of 0.22 eV, and its Fermi level is taken at the middle of that. So its levels are unreliable, and aren't given as values.", "Another cut of this face gives 0.24 J/m².", "The remaining notes are on the crystal's structure and ground state.", "The ground state's bands, in r²SCAN+rVV10, touch or overlap only slightly, and that functional can close a real gap."]}, "run_times": {"this_property": ["The learned potential PET-OMat, first guess at the structure, which DFT may not use (9 atoms): 12 s on 4 vCPUs (Intel Xeon).", "The learned potential PET-OMat, screening and relaxations of candidate slabs (at most 128 atoms, 14 faces): 4.2 min on 16 vCPUs (Intel Xeon).", "r²SCAN+rVV10 relaxation in a fixed cell, 2 runs (9 atoms, 81 k-points, cell with vacuum): 6 s (6 steps) and 11 s (7 steps) on 16 vCPUs.", "r²SCAN+rVV10 single point, 2 runs (9 atoms, 196 k-points, cell with vacuum): 16 to 22 s each on 4 vCPUs (Intel Xeon).", "r²SCAN+rVV10 single point (9 atoms, 784 k-points): 8 s on 16 vCPUs (Intel Xeon).", "r²SCAN+rVV10 single point with band energies (9 atoms, 196 k-points, bands at 16 k-points, cell with vacuum): 13 s on 16 vCPUs (Intel Xeon).", "Together these used 81 vCPU-minutes.", "These runs were for 2 cuts of its faces together."]}}